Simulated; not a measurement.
{"formula": "Ba4SrIr3O12", "space_group": "C2/m", "property": "Mössbauer parameters", "of": {"nucleus": "193Ir"}, "method": {"name": "r²SCAN", "program": "dft", "known_error": "These runs use the DFT code's usual PAW data, as the ground state did."}, "notes": ["The hyperfine field rests on the calculated magnetic order, leaves out its orbital and dipolar parts, which can be as large, and isn't given as a value. It has hardly been tested at this nucleus, and may be several times off.", "Spin–orbit coupling is left out, which can move the gradients at and beside Ir. In our tests it moved some heavy elements' by next to nothing, and Bi's in Bi₂Se₃ by over half.", "The gradients are those of the magnetic state, whose order, uneven filling of the orbitals or slight distortion can give a site a gradient or an asymmetry that the structure's symmetry forbids.", "The gradient at Ir depends on how its open d shell is filled, which spin–orbit coupling, left out here, can change. In our tests on four salts of Fe with nearly degenerate d orbitals, the splittings were mostly 1.6 to 3 times too large.", "The remaining notes are on the crystal's structure and ground state.", "Without a U, r²SCAN can turn an insulating oxide or halide with moments into a metal.", "The magnetic orders were compared without spin–orbit coupling, which is strong on Ir, and can change which is lowest.", "r²SCAN can give a metal moments that are too large, or that the real one lacks, and can choose the wrong order."], "structure": {"cell": {"a": 10.307, "b": 5.952, "c": 10.828, "beta": 112.51}, "sites": [["Ba", "4i", 0.1288, 0, 0.3869], ["Ba", "4i", 0.2741, 0, 0.8498], ["Sr", "2a", 0, 0, 0], ["Ir", "2d", 0, 0.5, 0.5], ["Ir", "4i", 0.4344, 0, 0.2467], ["O", "4i", 0.2525, 0, 0.1097], ["O", "4i", 0.373, 0, 0.603], ["O", "8j", 0.0049, 0.267, 0.841], ["O", "8j", 0.1147, 0.2682, 0.6364]], "relaxed_in": "r²SCAN", "starting_structure": "a guess, made by putting other elements into another crystal's structure, and relaxing or resizing it with learned potentials"}, "values": {"sites": {"Ir1": {"isomer_shift_mm_per_s": -0.91, "quadrupole_splitting_mm_per_s": 3.99, "Vzz_1e21_V_per_m2": 25.8, "asymmetry": 0.12, "Vzz_axis": "at 54° to its shortest bond (to O)", "contact_hyperfine_field_T": null}, "Ir2": {"isomer_shift_mm_per_s": 0.12, "quadrupole_splitting_mm_per_s": -1.91, "Vzz_1e21_V_per_m2": -12.2, "asymmetry": 0.27, "Vzz_axis": "at 72° to its shortest bond (to O)", "contact_hyperfine_field_T": null}}, "mean_isomer_shift_mm_per_s": -0.22}, "ground_state": {"method": "r²SCAN", "program": "dft", "energy_above_hull_meV_per_atom": 5, "magnetic_order": "antiferromagnetic"}, "notes_on_the_results": {"notes": ["The parameters are for atoms at rest. Velocities are for the γ ray of 73 keV. The splitting has the sign of eQVzz, for the ground level's tabulated quadrupole moment Q of +751 mb (Stone, IAEA, INDC(NDS)-0833, 2021). A site's number counts its element's sites in the structure's order.", "At Ir1 the calculation gives a contact hyperfine field of zero.", "At Ir2 the calculation gives a contact hyperfine field of size 48.8 T.", "By Löwdin's projections in the DFT code, Ir1's d orbitals hold 7.10 electrons, and dxy + dx²−y² − (dxz + dyz)/2 − dz² is +0.42, with z along the axis of Vzz; Ir2's d orbitals hold 6.80 electrons, and dxy + dx²−y² − (dxz + dyz)/2 − dz² is −0.17, with z along the axis of Vzz. These counts move charge from anions to cations, so they compare only between sites with like neighbours, and to about 0.03 electron. A positive imbalance makes Vzz more positive, but uneven p orbitals, which aren't counted, often outweigh it.", "The isomer shift is against Ir metal, from the density at the nucleus by a straight line that is fitted to the measured shifts of 7 sites. So few sites make the known error itself unsure, and five of them are complex ions, which we calculated in salts of our own choice.", "The remaining notes are on the crystal's structure and ground state.", "The ground state's Fermi level lies about 0.3 eV below a gap of about 0.3 eV, with 6 holes between them for every 40 atoms.", "Spin–orbit coupling takes the ground state's density of states at the Fermi level from 0.34 to 0.45 per eV per atom."]}, "run_times": {"this_property": ["r²SCAN single point with electric field gradients (40 atoms, 160 k-points, spin-polarised): 4.8 min on 16 vCPUs (Intel Xeon).", "r²SCAN single point with electric field gradients on a coarser k-mesh as a check (40 atoms, 80 k-points, spin-polarised): 76 s on 16 vCPUs (Intel Xeon).", "r²SCAN single point (40 atoms, 162 k-points, spin-polarised): 4.0 min on 16 vCPUs (AMD EPYC).", "Together these used 2.7 vCPU-hours."]}}